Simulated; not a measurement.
{"formula": "Tl2MnPuCl8", "space_group": "P2/m", "property": "refractive index and optical absorption", "method": {"name": "r²SCAN+U+rVV10 by independent particles, moved to HSE06's gap, without excitons, local fields, phonons or spin–orbit coupling", "program": "dft", "known_error": "We have no test on magnets, and in our tests on 54 other crystals with direct gaps over 1.2 eV, it missed the refractive index measured below the gap by 3% on average."}, "notes": ["Spin–orbit coupling, which is left out, splits a partly filled f shell, and may change the gap and this spectrum markedly.", "HSE06 can hold up moments and open a false gap in a compound that is really a metal, as many with one d electron or a mixed valence are.", "The onsets share the error of HSE06's gap. We have no test on such magnets, and in our tests on four magnetic dioxides of actinides HSE06 missed the measured gap by 0.3 eV on average.", "The remaining notes are on the crystal's structure and ground state.", "A partly filled 5f shell has several states in r²SCAN, and a calculation can end in one that is up to 0.1 eV per atom above the lowest, with another gap and another ranking of the magnetic orders.", "r²SCAN puts the filled 5f levels of plutonium too high and the empty ones too low, so the real gap may be much wider than r²SCAN's, as it was by 1.5 to 2 eV in our tests of three dioxides.", "r²SCAN+U+rVV10 can choose the wrong magnetic order, or give one to a crystal that really has none."], "caution": "Some of these results are doubtful; see the notes after them.", "values": {"refractive_index_at_long_wavelengths": 2.06, "electronic_permittivity": 4.25, "refractive_index_at_589_nm": 1.92, "refractive_index_at_589_nm_by_polarisation": {"at 21° from a": 1.8, "along b": 1.89, "at 22° from c": 2.06}, "birefringence_at_long_wavelengths": 0.377, "birefringence_at_589_nm": 0.259, "abbe_number": null, "onset_of_direct_absorption_at_1_per_μm_eV": 1.25, "onset_above_band_gap_eV": 0.05, "onset_of_direct_absorption_at_10_per_μm_eV": 4.81, "direct_absorption_at_589_nm_per_μm": 8.5, "efficiency_of_an_ideal_solar_cell_0.5_μm_thick_by_direct_absorption_percent": 31.1}, "structure": {"cell": {"a": 6.083, "b": 7.995, "c": 7.323, "beta": 89.79}, "sites": [["Tl", "2i", 0, 0.2305, 0], ["Mn", "1g", 0.5, 0, 0.5], ["Pu", "1h", 0.5, 0.5, 0.5], ["Cl", "2m", 0.309, 0, 0.2149], ["Cl", "2n", 0.2951, 0.5, 0.1925], ["Cl", "4o", 0.2527, 0.253, 0.6188]], "relaxed_in": "r²SCAN+U+rVV10 (U = 1.7 eV on Mn)", "starting_structure": "a calculated one from the Alexandria database"}, "ground_state": {"method": "r²SCAN+U+rVV10", "program": "dft", "energy_above_hull_meV_per_atom": 80, "magnetic_order": "antiferromagnetic"}, "notes_on_the_results": {"notes": ["Every transition is moved up by 0.81 eV, which makes the least direct gap 1.21 eV, as in HSE06. That is also its band gap, to within 0.02 eV.", "The transition across r²SCAN+U+rVV10's least direct gap is weak: its Kane energy 2|p|²/m is 0.01 eV, as a mean over polarisations. No transition at that point up to 3.0 eV higher has a mean Kane energy of 1 eV.", "Some polarisation reaches 1 per μm at 1.21 eV, and at 1.70 eV all of them do, a spread of 0.49 eV. The first polarisation lies along b and the last at 38° from a, 90° apart.", "Up to 8 eV, the mean ε₂, smoothed by 0.1 eV, has peaks of 1.9 at 1.5 eV, 0.82 at 3.1 eV, 0.84 at 3.9 eV and 4.2 at 7.6 eV.", "Light of 589 nm lies above the direct gap, so the index there is the real part of a complex one, which we haven't tested and which can change fast with the wavelength. The mean index rises by 0.0621 from 656 to 486 nm, for an Abbe number of 14.4, which doesn't count, since the crystal absorbs at or near those wavelengths.", "Sunlight (AM1.5G) offers 40.1 mA/cm² above the band gap of 1.20 eV, of which a film 500 nm thick on a mirror, with no reflection at its front, absorbs 37.4. With only the radiative loss of a perfect absorber with that gap, a film's efficiency would be 31.1%. That is as uncertain as the absorption near the edge.", "The shift exceeds the gap that it corrects, so the strength of the absorption near the edge is uncertain. Where that absorption is strong, the index is uncertain too, even at long wavelengths. In a magnet one shift for all transitions is crude, and those within an ion's own shell, which colour many such crystals, are missing. With Tl and Pu, spin–orbit coupling could lower the edge by anything from almost nothing to about 1.2 eV, and no value from this spectrum is corrected for that. If p, d or f levels of Tl and Pu form a band edge, spin–orbit coupling mixes them, which can brighten a weak or forbidden transition, though not one that parity forbids, and can shrink the spread between polarisations. r²SCAN+U+rVV10 misplaces the f levels of Pu, so the transitions from or to them are unreliable.", "The remaining notes are on the crystal's structure and ground state.", "The ground state's moments on plutonium are the spins alone, without the orbital moments that spin–orbit coupling brings. The real moments on plutonium, and their order, may be quite different, or they may vanish."]}, "run_times": {"this_property": ["HSE06 single point with band energies, 2 runs (24 atoms, 18 k-points, bands at 6 k-points, spin-polarised): 19 min each on 32 vCPUs (Intel Xeon).", "PBEsol+U single point, 2 runs (24 atoms, 4 k-points, spin-polarised): 84 to 96 s each on 4 vCPUs (Intel Xeon).", "PBEsol+U search for the lowest filling of the orbitals (24 atoms, 4 k-points, spin-polarised, light settings): 11 min on 4 vCPUs (Intel Xeon).", "r²SCAN+U+rVV10 single point with independent-particle optics, 2 runs (24 atoms, 60 k-points, spin-polarised): 1.8 min (1 k-point for the optics, 65 empty bands) and 41 min (159 empty bands, k·p interpolation between the k-points) on 16 vCPUs (Intel Xeon).", "Together these used 32 vCPU-hours."]}}